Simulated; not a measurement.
{"formula": "MgSn2O3", "space_group": "Pnma", "property": "point defect", "of": {"defect": "Sn on Mg's site"}, "method": {"name": "r²SCAN supercell at one k-point, searched from several starting structures in PBEsol, relaxed in VASP, given its energies by single points in our DFT code, corrected for its size, and set against HSE06's band edges", "program": "VASP 6.6.1 for the supercells' structures, with our DFT code for their energies, our DFT code for the band edges and the permittivity, and pydefect 0.10.1 for the correction", "known_error": "This sort of defect wasn't checked systematically, but donors' levels deeper than 0.1 eV were 0.4 eV from measured ones on average, and anion vacancies' 0.6 eV; formation energies were 0.5 eV off for Schottky and Frenkel pairs, nearly all in halides, and a like calculation of neutral oxygen vacancies was 0.8 eV off. All those tests but the oxygen vacancies' had VASP's energies for the supercells, and not our DFT code's. The cells weren't relaxed again in our DFT code, which would usually change the energies only slightly."}, "notes": ["Charges from +2 to −4 were calculated, in a supercell of 96 atoms whose images lie 9.6 Å apart. There, at one mean-value k-point, away from Γ, VASP relaxed 28 defect structures with PBEsol, and then, with r²SCAN, the best at each charge that the defect held. A relaxation stops, often at its first step in the second functional, once it is predicted to gain under 4 meV more in the first or 8 meV in the second, and that gain is counted. One that runs out of steps may have up to 50 meV left. The size correction (after Kumagai and Oba) uses a static permittivity of 12 to 20 by axis.", "The remaining notes are on the crystal's structure and ground state.", "The gap in r²SCAN is typically 20 to 30% too narrow, by our tests."], "caution": "Some of these results are doubtful; see the notes after them.", "structure": {"cell": {"a": 6.298, "b": 3.62, "c": 16.485}, "sites": [["Mg", "4c", 0.2205, 0.25, 0.1681], ["Sn", "4c", 0.2677, 0.25, 0.5037], ["Sn", "4c", 0.3571, 0.25, 0.8326], ["O", "4c", 0.0409, 0.25, 0.2675], ["O", "4c", 0.088, 0.25, 0.0513], ["O", "4c", 0.1771, 0.25, 0.6346]], "relaxed_in": "r²SCAN", "starting_structure": "a calculated one from the Open Quantum Materials Database"}, "values": {"host_band_gap_eV": 1.62, "stable_charges": [2, 0, -2], "transition_levels": [{"charges": "+2/0", "above_valence_band_eV": 0.6, "below_conduction_band_eV": 1.03}, {"charges": "0/-2", "above_valence_band_eV": 1.61, "below_conduction_band_eV": 0.01}], "formation_energy_with_fermi_level_at_valence_band_top_eV": {"+2": 0.07, "0": 1.26, "-1": 3.24, "-2": 4.48, "-3": 6.53, "-4": 8.68}, "formation_energy_with_fermi_level_in_mid_gap_eV": 1.26, "growth_for_these_energies": {"favours_the_defect": "most", "chemical_potentials_from_elements_at_0_K_eV": {"Sn": 0.0, "Mg": -3.18}, "in_equilibrium_with": ["the phases into which the crystal would decompose, in its place", "elemental Sn", "solid SnO₂ from the Materials Project", "solid Mg₂SnO₄ from Alexandria"]}}, "ground_state": {"method": "r²SCAN", "program": "our DFT code", "energy_above_hull_meV_per_atom": 101, "magnetic_order": "none"}, "notes_on_the_results": {"notes": ["Aligned by the mean electrostatic potential, HSE06's valence-band top lies 0.23 eV below r²SCAN's, and its conduction-band bottom 0.12 eV above r²SCAN's, whose gap is 1.27 eV with the supercell's settings. These values leave out spin–orbit coupling, which hardly changes the ground state's gap. Unless it is said below, a deep level stays put while those edges move, so its depth changes by that edge's shift.", "The formation energies and levels are from single points in our DFT code with r²SCAN, at the same k-point, on the structures that VASP relaxed: the perfect cell's and the defect's at charges of +2, +1, 0, −1, −2, −3 and −4, and also as the trapped electron distorts it. The elements' energies are our DFT code's too, as the chemical potentials are. The structures, the spins, the orbitals that decide which states count and the relaxation that follows a capture are VASP's. So are r²SCAN's own gap and band edges above.", "The level (+2/0) takes more than one electron at once (negative U), and there the charge +1 lies 0.28 eV higher with its electron self-trapped (and its self-interaction taken out). The level (0/−2) takes more than one electron at once (negative U), and there the charge −1 lies 0.36 eV higher.", "At a charge of +2, it has 5 O at 1.97 to 2.12 Å, where Mg had 5 O at 1.99 to 2.28 Å. At a charge of 0, it has 4 O at 2.19 to 2.27 Å, where Mg had 5 O at 1.99 to 2.28 Å (of which 1 O is now 3.26 Å away), and lies 0.9 Å off the site. At a charge of −2, it has 5 O at 2.33 to 2.84 Å, where Mg had 5 O at 1.99 to 2.28 Å, and lies 0.4 Å off the site, and one O atom has moved 1.4 Å away from the defect's site.", "These energies put the crystal 101 meV per atom above its competing phases of other formulas, so it is taken as level with them, which narrows the chemical potentials' range or fixes them.", "The following capture's numbers are only for information, and aren't settled, since one of its two states is never stable. At a charge of +1 the defect can capture a hole from the valence-band top, which frees 0.88 eV. The atoms then move, by 3.6 amu^½ Å in mass-weighted distance, and give 0.89 eV to phonons, which is more than that, so it gives off no light. Of that relaxation, 0.15 eV is the correction for the cell's size, mostly for the ions' polarisation beyond it. The motion and its forces are only those within the cell. By the forces that set off that motion, the phonons' mean energy is 46 meV, and so the Huang–Rhys factor is 19. The two states' parabolas cross 0.00 eV up, which is the classical barrier to capture without light. Any error in HSE06's gap passes into these energies. This capture is at the level (+2/+1), 0.88 eV above the valence-band top and 0.74 eV below the conduction-band bottom. That isn't among the levels above, since the state at a charge of +1 misses being stable by 0.28 eV where it comes nearest. In that state the electron traps itself. 32% of its orbital is on one Sn, with 37% in all on four O nearby. The Sn's 5 bonds to O, of 1.97 to 2.12 Å, lengthen by between 0.08 and 0.14 Å. The Sn moves 0.19 Å relative to those neighbours.", "That near the conduction-band bottom, and at so high a charge, (0/−2) may not lie in the gap at all, given the error of the correction for the cell's size.", "With the Fermi level at the valence-band top, the formation energy is 0.95 eV at a charge of +1. By these runs that charge is never stable.", "O₂ is taken as no richer than at 1000 K and 1 bar, and all else is at 0 K. No growth is in equilibrium with so unstable a crystal. Its own atoms' chemical potentials are on average 0.10 eV higher than those that are used, and one element's may be many times that, which would shift the formation energies, but not the levels.", "At a charge of −3 and −4, where it isn't stable, the last carriers may be the band's own, which only so small a cell holds near the defect. The level (0/−2) lies inside r²SCAN's own conduction band, and would leave the gap if it moved with that edge to HSE06's. Only the nearest neighbours are listed, so longer bonds may be left out."]}, "run_times": {"this_property": ["Our DFT code, r²SCAN single point (24 atoms, 30 k-points): 14 s on 4 vCPUs (AMD EPYC).", "Our DFT code, HSE06 single point with band energies (24 atoms, 64 k-points, bands at 1 k-point): 2.7 min on 32 vCPUs (AMD EPYC).", "Our DFT code, r²SCAN single point with band energies (24 atoms, 64 k-points, bands at 4 k-points): 30 s on 4 vCPUs (AMD EPYC).", "Our DFT code, r²SCAN DFPT Γ-point phonons, permittivity and Born charges with their ground state (24 atoms, 48 k-points, 231-point k-mesh for the density and further k-points of its own for the field's response): 4.8 min on 16 vCPUs (AMD EPYC).", "pydefect, finite-size charge corrections, 36 runs: 2 to 9 s each on 4 vCPUs, summing to 1.9 min.", "Our DFT code, r²SCAN single point, 9 runs (96 atoms, 1 k-point): from 46 s to 1.7 min on 4 vCPUs (Intel Xeon), summing to 13 min.", "Our DFT code, r²SCAN single point with band energies (24 atoms, 64 k-points, bands at 14 k-points): 59 s on 4 vCPUs (Intel Xeon).", "Its runs, timed or not, include those on the perfect crystal, and any on an element, but not those behind its hull of competing phases."]}}